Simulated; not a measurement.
{"formula": "CaZrF6", "space_group": "Cmme", "property": "large polarons", "method": {"name": "r²SCAN, by Fröhlich's model and Feynman's solution of it, from the band masses, the Born charges and the vibrations at Γ", "program": "dft", "known_error": "In our tests on six simple semiconductors and halides, the electrons' coupling lay within 20% of the value that follows from measurements in five (listed by Devreese, arXiv:cond-mat/0004497) and was half of it in CuCl (whose measured phonon we took from memory), and holes, edges of d or f bands and compounds of Pb, Bi or Po weren't tested."}, "notes": ["Masses are in electron masses, at the polar phonons' energy from each band edge, and α is the Fröhlich coupling. The model leaves out short-range forces, which can trap a carrier whatever its α.", "Here k is in the reciprocal vectors of the cell that is given.", "The remaining notes are on the crystal's structure and ground state.", "The gap of a halide in r²SCAN is typically 25 to 35% too narrow, by our tests."], "caution": "Some of these results are doubtful; see the notes after them.", "values": {"electron_frohlich_coupling": null, "electron_polaron_binding_meV": null, "electron_polaron_mass_m_e": null, "hole_frohlich_coupling": null, "hole_polaron_binding_meV": null, "hole_polaron_mass_m_e": null, "mean_longitudinal_polar_phonon_meV": null}, "structure": {"cell": {"a": 7.502, "b": 10.551, "c": 5.171}, "sites": [["Ca", "4g", 0, 0.25, 0.4692], ["Zr", "4a", 0.25, 0, 0], ["F", "8m", 0, 0.0845, 0.1594], ["F", "16o", 0.1818, 0.1289, 0.7291]], "relaxed_in": "r²SCAN", "starting_structure": "a calculated one from the Open Quantum Materials Database"}, "ground_state": {"method": "r²SCAN", "program": "dft", "energy_above_hull_meV_per_atom": 18, "magnetic_order": "none"}, "notes_on_the_results": {"notes": ["A vibration at Γ is imaginary, at 37i cm⁻¹, so the crystal would distort. That vibration's kinetic energy is 100% F.", "ε∞ is 2.42. What follows is for the undistorted crystal, and leaves out any vibration that stays imaginary with the long wave's own field. By the others, 1/ε∞ − 1/ε₀, as a mean over directions, is 0.321. The longitudinal polar modes that screen most lie between 30 and 79 meV. Of all this, only ε∞ counts as a value.", "Electrons, at the zone-boundary point k = (0, 1, 0): the conductivity mass is 8.9, and α uses ⟨√m⟩² = 10. Summed over the polar modes, α is 16.75, and with a mean phonon of 54 meV the length √(ħ/2mω) is 2.6 Å. The polaron is bound by 1770 meV, and its mass is 21000. With the band's anisotropy, the coupling is taken to add to the polaron's mass as α = 19.23 would in a round band. By direction and band, the masses run from about 5.5 to 40 or more, so one mass stands for them only roughly. The polaron's binding and mass are unsure, since so strongly coupled a carrier may well trap itself and hop, which a large polaron's model doesn't describe. None of these numbers for the electrons counts as a value, since the crystal would distort.", "Holes, at the zone-boundary point k = (0, 1, 0): the conductivity mass is 3.0, and α uses ⟨√m⟩² = 3.2. Summed over the polar modes, α is 9.27, and with a mean phonon of 54 meV the length √(ħ/2mω) is 4.7 Å. The polaron is bound by 650 meV, and its mass is 370. By direction and band, the masses run from about 1.9 to 5.9 or more, so one mass stands for them only roughly. The polaron's binding and mass are unsure, since so strongly coupled a carrier may well trap itself and hop, which a large polaron's model doesn't describe. Another valley at Γ, 0.11 eV further from the gap, is left out. None of these numbers for the holes counts as a value, since the crystal would distort.", "The remaining notes are on the crystal's structure and ground state.", "The crystal lies 18 meV per atom above another structure of this formula, one from our own calculations in space group P2_1/m."]}, "run_times": {"this_property": ["r²SCAN DFPT Γ-point phonons, permittivity and Born charges with their ground state (16 atoms, 54 k-points, further k-points of its own for the field's response): 29 s on 16 vCPUs (Intel Xeon).", "r²SCAN single point with band energies, 4 runs (16 atoms, 54 k-points): from 9 s (bands at 11 k-points) to 16 s (bands at 56 k-points) on 4 vCPUs (Intel Xeon), summing to 44 s.", "Together these used 11 vCPU-minutes."]}}